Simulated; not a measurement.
{"formula": "BaB5O7F3", "space_group": "Cmc2_1", "property": "lattice thermal conductivity", "of": {"temperature_K": 300}, "method": {"name": "the phonons' Boltzmann equation with three-phonon, four-phonon and isotope scattering, and wave-like tunnelling between branches, on forces from r²SCAN", "program": "The DFT code, phono3py 4.13 and FourPhonon 1.3, with our own scripts for the force constants", "known_error": "In our test of r²SCAN near 300 K on 7 crystals with such strongly damped phonons, it was typically a factor of 1.4 from the measured value, and mostly too low."}, "notes": ["The crystal is taken as perfectly ordered, and any mixing of its elements on one kind of site, as in a solid solution, would usually lower the conductivity, and greatly if their masses differ widely.", "The conductivity is a mean over directions, for the perfect lattice as it is at 0 K, whether or not that survives to this temperature.", "The force constants were fitted to the forces in 70 randomly displaced supercells, with Born charges found by perturbation theory with r²SCAN.", "The strongest bonds set the cubic forces' share, which says little of a loosely held atom.", "The carriers' medians are weighted by the heat that each mode carries, and that of the free path needn't be the product of the other two. These medians follow whichever modes still carry the heat, so more scattering can raise them.", "The carriers' speed along a direction is only its part that way, and the figures that name no direction are of the mean.", "Branches are counted from the lowest at each wavevector.", "The phonons' mesh has 150 wavevectors, and a listed mode's share of the heat is that of all its equivalent wavevectors together. The modes nearest Γ also stand for the longer waves that the mesh misses, so their shares, and those of the lowest frequencies, depend on the mesh. The four-phonon rates are sampled at random, so the lifetime and share of a mode that is scattered mostly that way can be far off.", "Tunnelling between branches is in the conductivity, and is left out of the shares of the heat and of the medians.", "An element's sites are numbered in the order in which the structure lists them.", "Wavevectors q are in the reciprocal axes of the conventional cell.", "The remaining notes are on the crystal's structure and ground state.", "The gap in r²SCAN is typically 20 to 30% too narrow, by our tests."], "caution": "Some of these results are doubtful; see the notes after them.", "values": {"conductivity_W_per_m_K": 1.1, "conductivity_by_axis_W_per_m_K": {"a": 1.3, "b": 0.54, "c": 1.6}, "isotopically_pure_conductivity_W_per_m_K": 1.2, "conductivity_in_100_nm_grains_W_per_m_K": 1.1, "conductivity_by_axis_within_one_100_nm_grain_W_per_m_K": {"a": 1.2, "b": 0.52, "c": 1.5}, "frequency_below_which_heat_is_carried_in_100_nm_grains_cm-1": {"50%": 182, "90%": 605}, "percent_of_heat_by_the_lowest_three_branches_in_100_nm_grains": 31, "lattice_thermal_diffusivity_mm2_per_s": 0.58, "isochoric_heat_capacity_MJ_per_m3_K": 1.95, "heat_carriers": {"median_free_path_nm": 2.0, "median_speed_km_per_s": 2.0, "median_lifetime_ps": 1.0, "percent_of_heat_capacity_that_carries_half_the_heat": 5.4}, "heat_carriers_along_the_best_direction": {"median_speed_km_per_s": 1.9, "median_lifetime_ps": 1.0, "percent_of_heat_capacity_that_carries_half_the_heat": 2.9}, "heat_carriers_along_the_worst_direction": {"median_speed_km_per_s": 2.0, "median_lifetime_ps": 1.4, "percent_of_heat_capacity_that_carries_half_the_heat": 0.62}, "frequency_below_which_heat_is_carried_cm-1": {"50%": 166, "90%": 601}, "percent_of_heat_by_frequency_cm-1": {"0 to 100": 45, "100 to 200": 12, "200 to 300": 12, "300 to 400": 2, "400 to 500": 11, "500 to 600": 8, "600 to 700": 4, "700 to 800": 1, "over 800": 5}, "percent_of_heat_by_branch": {"1": 14, "2": 8, "3": 12, "4": 4, "5": 2, "6": 2, "7 to 96": 58}, "modes_that_carry_the_most_heat": [{"branch": 3, "at": "q = (0, 0, 1/5)", "equivalent_wavevectors": 2, "frequency_cm-1": 42, "speed_km_per_s": 4.7, "lifetime_ps": 9.6, "percent_of_heat": 6.9}, {"branch": 4, "at": "q = (1/3, 0, 0)", "equivalent_wavevectors": 2, "frequency_cm-1": 52, "speed_km_per_s": 3.2, "lifetime_ps": 3.9, "percent_of_heat": 1.9}, {"branch": 1, "at": "q = (1/3, 0, 0)", "equivalent_wavevectors": 2, "frequency_cm-1": 22, "speed_km_per_s": 2.5, "lifetime_ps": 6.0, "percent_of_heat": 1.8}, {"branch": 1, "at": "q = (1/3, 0, 1/5)", "equivalent_wavevectors": 4, "frequency_cm-1": 20, "speed_km_per_s": 2.2, "lifetime_ps": 5.2, "percent_of_heat": 1.8}, {"branch": 1, "at": "q = (0, 1/5, 1/5)", "equivalent_wavevectors": 4, "frequency_cm-1": 29, "speed_km_per_s": 2.5, "lifetime_ps": 4.2, "percent_of_heat": 1.5}, {"branch": 1, "at": "q = (0, 0, 1/5)", "equivalent_wavevectors": 2, "frequency_cm-1": 9, "speed_km_per_s": 1.2, "lifetime_ps": 28, "percent_of_heat": 1.3}, {"branch": 1, "at": "q = (1/3, 1/5, 2/5)", "equivalent_wavevectors": 8, "frequency_cm-1": 34, "speed_km_per_s": 2.9, "lifetime_ps": 1.3, "percent_of_heat": 1.1}, {"branch": 2, "at": "q = (0, 1/5, 0)", "equivalent_wavevectors": 2, "frequency_cm-1": 9, "speed_km_per_s": 1.2, "lifetime_ps": 26, "percent_of_heat": 1.0}], "heat_capacity_weighted_anharmonic_linewidth_percent_of_frequency": 5.5, "that_linewidth_without_four_phonon_scattering_percent": 2.4, "cubic_forces_at_classical_thermal_displacements_percent_of_harmonic": 11, "four_phonon_percent_of_heat_carrying_phonons_scattering": 30, "tunnelling_percent_of_conductivity": 35}, "structure": {"cell": {"a": 10.194, "b": 9.026, "c": 8.27}, "sites": [["Ba", "4a", 0, 0.2527, 0], ["B", "4a", 0, 0.327, 0.3905], ["B", "8b", 0.1356, 0.1524, 0.5814], ["B", "8b", 0.2294, 0.2633, 0.3262], ["O", "4a", 0, 0.1995, 0.5112], ["O", "8b", 0.1129, 0.3245, 0.2845], ["O", "8b", 0.1579, 0.2224, 0.7368], ["O", "8b", 0.2388, 0.1867, 0.4683], ["F", "4a", 0, 0.4579, 0.4841], ["F", "8b", 0.1301, -0.0032, 0.6017]], "relaxed_in": "r²SCAN", "starting_structure": "a guess, made by putting other elements into another crystal's structure, and relaxing or resizing it with learned potentials"}, "ground_state": {"method": "r²SCAN", "program": "dft", "energy_above_hull_meV_per_atom": 2, "magnetic_order": "none"}, "notes_on_the_results": {"notes": ["The conductivity would be 59% higher without four-phonon scattering, and unchanged in the relaxation-time approximation.", "Our own correction for the longest sound waves, which phono3py's mesh samples poorly, gives 5% of the conductivity.", "The grains' walls are taken to scatter every phonon. The conductivity in grains includes 0.40 W/(m K) of tunnelling, which was calculated again with the walls' scattering added to the modes' widths. The values by axis within one grain include tunnelling.", "Tunnelling isn't calculated again for the mean values without four-phonon scattering and with one isotope of each element, but is held at 0.40 W/(m K).", "By the fitted force constants, the lowest optical mode at Γ is 38 cm⁻¹, with 51% of its kinetic energy on F (50% on F2) and 39% on O (20% on O3 and 17% on O4); and the lowest mode of the waves that double the cell, at q = (0, 0, 1/2), is 23 cm⁻¹, moving the atoms mostly along b, with 39% of its kinetic energy on Ba, 27% on O, 22% on F (13% on F2) and 12% on B. Under 40 cm⁻¹ the fit can be off by tens of cm⁻¹, and can hide a weak instability. A mode can be low because its atoms are heavy, so these shares needn't show which atom is held most loosely.", "At 300 K its phonons are strongly damped. Heat then also shifts their frequencies, which is left out, and can change the value by a third or more.", "The widths and the four-phonon share may be too high, and the conductivity too low, since the crystal has stiff bonds, with phonons up to 1498 cm⁻¹, and where such bonds swing, as in a molecular ion, this method can overstate four-phonon scattering.", "A separate calculation of its harmonic spectrum, by frozen waves, found no imaginary mode at its own wavevectors."]}, "run_times": {"this_property": ["Drawing of randomly displaced supercells: 4 s on 4 vCPUs (AMD EPYC).", "r²SCAN single point, 74 runs: from 7 s (96 atoms, 4 k-points) to 48 s (160 atoms, 4 k-points) on 16 vCPUs, summing to 17 min.", "r²SCAN DFPT permittivity and Born charges with their ground state (32 atoms, 32 k-points, further k-points of its own for the field's response): 21 s on 16 vCPUs (AMD EPYC).", "phono3py and FourPhonon, phonon Boltzmann transport with three-phonon scattering and randomly sampled four-phonon processes, after a fit of force constants to given forces (32 atoms, 150 three-phonon q-points): 8.9 min on 16 vCPUs (AMD EPYC).", "Together these used 7.1 vCPU-hours."]}}